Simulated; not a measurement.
{"material": "amorphous SiO₂/largely crystalline HfO₂ with an oxide layer of 75% Pa and 25% In", "family": "dipole layers between amorphous silica and largely crystalline hafnia", "design": {"dopant": "In", "codopant": "Pa", "share": 75}, "added_cations_1e14_per_cm2": {"In": 1.81, "Pa": 5.44}, "method": "Learned potentials made this structure. NEP89 quenched the two films, and PET-MAD relaxed them, and then, with every mass set to 25 u, melted the middle of the stack at 5000 K, held it at 3200 K for 4.5 ps, cooled it to 1400 K in 9 ps and then to 100 K, and relaxed it. r²SCAN at 500 eV (PAW, Γ point, dipole correction) then relaxed it for up to 12 steps, towards 0.12 eV/Å. Atoms tagged 0 stayed where the potentials put them, and those tagged 2 moved as one body. The undoped stacks' and crystalline oxides' values were calculated beforehand in the DFT code, with the same PAW files. A threshold shift is the vacuum step of a blank, which is the same stack with a layer of HfO₂, less this stack's.", "check_against_measurements": "This method missed its check: for six elements, differences between mean shifts were 0.32 V off, where 0.25 was allowed and predicting no change gives 0.44. That supports a large change's direction, and not its size. The other quantities are unchecked. No measured shift was compared for In. No measured shift was compared for Pa.", "limits": "There is no silicon channel, gate metal or fixed charge, and the layer was put at the interface by hand. The potentials have no explicit long-range electrostatics. PET-MAD's energies favour large dipoles more than r²SCAN's do, so it probably exaggerates differences between layers. The slab's free faces can set its gap. The melt's height is fixed by an assumed volume for each oxide, which the added thickness mostly repeats.", "note": "This is one small glass. Its step scatters from glass to glass by 0.6 to 1.2 V, depending on the layer, so only the mean of many is a prediction. A state's shares are as the DFT code divides it among the atoms, and another division would give other shares.", "zero_of_the_shifts": "The blank only adds HfO₂ to HfO₂, which should shift nothing, yet its vacuum step lies 0.26 ± 0.05 V from that of the stack with no layer, for an unknown cause. So the zero of these shifts is unsure by about that much, and those from the blank were mostly more negative than the measured ones. This layer's mean shift is negative from the blank and positive from the stack with no layer, so the calculation doesn't show which way it moves a threshold.", "threshold_shift_of_all_cells_V": {"mean": -0.176, "standard_error": 0.06, "cells": 127, "mean_from_the_stack_with_no_layer": 0.085}, "r2SCAN": {"vacuum_step_hafnia_less_silica_eV": -1.414, "slab_gap_eV": 2.876, "highest_filled_state_shares": {"O": 0.79, "Si": 0.01, "Hf": 0.01, "Pa": 0.19, "In": 0.0}, "lowest_empty_state_shares": {"O": 0.13, "Si": 0.0, "Hf": 0.01, "Pa": 0.86, "In": 0.0}, "threshold_shift_V": 0.388, "largest_force_left_eV_per_angstrom": 0.103, "dopants": {"In": {"effective_coordination_number": 4.54, "oxygen_bond_angstrom": 2.142, "share_of_its_oxygens_on_Si": 0.56, "share_of_its_oxygens_on_Hf": 0.44}, "Pa": {"effective_coordination_number": 5.15, "oxygen_bond_angstrom": 2.166, "share_of_its_oxygens_on_Si": 0.13, "share_of_its_oxygens_on_Hf": 0.81}}, "Si_O_Si_bridges": 42, "oxygens_on_one_Si": 12, "O_O_bonds": 0}, "structure_from_the_learned_potentials": {"cell_angstrom": [10.5, 10.5, 29.0], "elements": "O Si O Si O O O O O O Si O Si O O O O Si O Si O O O Si O O Si O O O O Si Si Si O O Si O Si O O O O O O O Si Si Si O Si O Si Si O Si O O O O Si O Si Si O O O O O O Si O O Hf O O O O O O O Hf O O Hf O O Hf Hf Hf Hf O O O O O Hf O O O O O Hf O Hf Hf Hf O Hf O Hf Hf O O O Hf O Hf Hf O O O O Hf O O O O O O Hf O O Hf O O Hf O O Hf Hf O O O O O Pa In O O O Pa O O O Pa O O O O Pa O Pa O O O Pa In O O", "tags": "10001100010110110101101110011001111100011100111000100111100001000000010011211212221112221112221121211221212112211211211221221222211222112112221111111111111111111111111111", "positions_angstrom": [[1.635, 3.206, 9.957], [8.499, 0.38, 6.225], [6.005, 5.307, 7.817], [9.253, 5.872, 6.76], [5.725, 5.726, 14.951], [6.397, 3.634, 10.125], [2.183, 1.842, 8.006], [8.112, 10.235, 7.668], [0.698, 2.908, 6.085], [6.286, 8.923, 8.998], [9.8, 2.844, 6.932], [7.479, 7.09, 10.33], [1.015, 1.878, 9.159], [5.594, 0.103, 7.198], [0.834, 0.773, 10.293], [6.024, 4.255, 12.672], [1.512, 9.627, 7.674], [5.833, 0.371, 10.983], [10.091, 1.973, 8.269], [9.048, 7.298, 9.739], [4.113, 4.212, 9.054], [7.318, 10.379, 5.213], [6.536, 0.901, 9.608], [3.024, 3.997, 10.204], [4.174, 3.571, 14.366], [7.854, 5.862, 5.928], [1.434, 7.113, 5.911], [2.756, 8.728, 12.157], [2.744, 8.421, 9.63], [1.994, 0.681, 5.645], [9.397, 4.352, 7.298], [1.766, 8.235, 13.323], [5.003, 4.868, 13.816], [2.43, 5.428, 12.526], [7.77, 7.606, 13.919], [4.337, 10.304, 10.659], [5.011, 2.874, 6.01], [5.503, 6.865, 5.71], [4.252, 7.87, 5.718], [9.428, 8.848, 10.032], [1.473, 6.628, 13.067], [8.628, 10.277, 13.264], [9.069, 6.907, 8.023], [4.816, 9.271, 5.002], [9.812, 6.38, 10.873], [4.919, 7.736, 10.927], [2.779, 6.338, 17.179], [2.5, 8.381, 8.066], [2.096, 2.129, 6.401], [8.59, 2.023, 6.202], [3.687, 8.809, 10.863], [5.71, 4.23, 5.429], [5.738, 3.947, 8.693], [6.384, 8.236, 10.449], [6.642, 9.529, 11.521], [5.64, 3.202, 11.523], [1.802, 4.013, 12.994], [1.685, 7.072, 7.53], [0.053, 6.23, 5.792], [9.991, 10.393, 5.919], [1.025, 9.971, 6.144], [2.588, 5.392, 10.906], [6.66, 10.376, 8.38], [6.28, 5.552, 6.216], [3.852, 8.416, 7.184], [5.303, 1.534, 5.128], [3.381, 3.003, 5.976], [5.571, 2.79, 7.554], [1.128, 8.597, 5.316], [3.253, 1.401, 15.534], [5.718, 0.02, 5.575], [2.946, 6.941, 5.225], [4.785, 2.372, 19.723], [10.083, 0.173, 14.738], [6.469, 9.165, 22.178], [10.021, 3.727, 17.48], [8.456, 2.205, 20.434], [6.466, 3.919, 22.18], [3.902, 5.792, 13.079], [8.219, 3.592, 23.991], [8.218, 8.844, 23.992], [4.716, 5.033, 22.473], [9.53, 1.844, 15.57], [6.728, 1.076, 14.951], [0.338, 5.151, 16.177], [9.967, 9.167, 22.175], [1.225, 1.15, 23.938], [8.217, 10.282, 22.465], [6.477, 6.654, 19.889], [2.979, 1.333, 19.664], [0.588, 1.938, 17.154], [9.97, 1.192, 21.984], [4.719, 1.15, 23.938], [2.965, 3.92, 22.18], [0.664, 2.15, 19.439], [5.254, 2.996, 16.864], [4.719, 10.28, 22.466], [9.304, 6.228, 17.371], [1.216, 3.59, 23.998], [5.014, 7.884, 19.653], [0.628, 5.071, 20.177], [6.468, 6.443, 21.989], [2.967, 7.696, 23.57], [3.712, 5.083, 17.73], [2.967, 2.444, 23.565], [3.344, 3.404, 16.263], [9.968, 2.446, 23.566], [1.46, 10.417, 20.348], [8.13, 9.398, 17.949], [1.213, 8.844, 23.992], [1.218, 5.031, 22.473], [10.008, 0.473, 19.885], [2.408, 5.606, 15.745], [2.97, 1.197, 21.978], [4.447, 10.41, 20.326], [3.332, 8.776, 19.458], [4.713, 3.59, 23.994], [6.634, 1.354, 19.848], [3.168, 9.95, 16.082], [9.971, 3.916, 22.179], [8.211, 1.154, 23.936], [9.329, 1.026, 18.043], [1.224, 6.403, 23.942], [1.216, 10.283, 22.465], [1.231, 6.253, 17.739], [2.972, 6.446, 21.986], [2.966, 9.171, 22.183], [9.967, 6.442, 21.988], [8.22, 6.402, 23.944], [8.076, 10.277, 20.259], [5.283, 4.096, 18.65], [6.466, 1.193, 21.98], [4.719, 8.84, 23.992], [6.469, 7.694, 23.57], [8.073, 7.762, 19.283], [7.133, 3.037, 18.632], [9.968, 7.699, 23.568], [5.073, 5.131, 20.334], [10.077, 9.159, 18.741], [6.466, 2.445, 23.563], [8.22, 5.032, 22.471], [4.718, 6.4, 23.948], [1.634, 7.756, 19.935], [7.785, 4.077, 15.785], [2.233, 8.72, 14.76], [8.235, 5.261, 20.345], [10.317, 7.09, 19.437], [9.523, 6.826, 12.878], [5.004, 9.468, 15.319], [3.974, 3.146, 11.34], [0.202, 8.713, 13.067], [2.589, 2.018, 13.325], [9.731, 5.859, 14.708], [0.703, 0.885, 13.162], [7.042, 8.11, 16.724], [7.528, 6.162, 16.083], [3.124, 10.361, 18.157], [2.56, 2.452, 17.936], [6.012, 1.67, 11.928], [3.257, 7.866, 17.441], [7.402, 2.165, 16.547], [6.492, 5.648, 18.094], [6.914, 9.494, 14.462], [8.685, 9.749, 15.965], [1.305, 3.299, 15.742], [6.72, 0.4, 18.021], [9.547, 3.743, 19.612], [10.13, 10.141, 11.513], [1.036, 0.172, 16.204], [3.747, 0.604, 13.071]]}, "structure_after_r2SCAN": {"cell_angstrom": [10.5, 10.5, 29.0], "elements": "O Si O Si O O O O O O Si O Si O O O O Si O Si O O O Si O O Si O O O O Si Si Si O O Si O Si O O O O O O O Si Si Si O Si O Si Si O Si O O O O Si O Si Si O O O O O O Si O O Hf O O O O O O O Hf O O Hf O O Hf Hf Hf Hf O O O O O Hf O O O O O Hf O Hf Hf Hf O Hf O Hf Hf O O O Hf O Hf Hf O O O O Hf O O O O O O Hf O O Hf O O Hf O O Hf Hf O O O O O Pa In O O O Pa O O O Pa O O O O Pa O Pa O O O Pa In O O", "tags": "10001100010110110101101110011001111100011100111000100111100001000000010011211212221112221112221121211221212112211211211221221222211222112112221111111111111111111111111111", "positions_angstrom": [[1.652, 3.183, 9.962], [8.499, 0.38, 6.225], [6.005, 5.307, 7.817], [9.253, 5.872, 6.76], [5.847, 5.575, 14.908], [6.444, 3.599, 10.083], [2.183, 1.842, 8.006], [8.112, 10.235, 7.668], [0.698, 2.908, 6.085], [6.343, 8.903, 8.983], [9.8, 2.844, 6.932], [7.54, 7.07, 10.338], [1.017, 1.872, 9.146], [5.594, 0.103, 7.198], [0.869, 0.731, 10.236], [6.134, 4.25, 12.571], [1.512, 9.627, 7.674], [5.838, 0.333, 10.982], [10.091, 1.973, 8.269], [9.094, 7.26, 9.703], [4.121, 4.2, 9.018], [7.318, 10.379, 5.213], [6.56, 0.877, 9.623], [3.05, 3.965, 10.169], [4.312, 3.447, 14.175], [7.854, 5.862, 5.928], [1.434, 7.113, 5.911], [2.844, 8.649, 12.125], [2.735, 8.379, 9.625], [1.994, 0.681, 5.645], [9.397, 4.352, 7.298], [1.867, 8.123, 13.27], [5.105, 4.807, 13.728], [2.53, 5.361, 12.463], [7.923, 7.403, 13.793], [4.383, 10.234, 10.55], [5.011, 2.874, 6.01], [5.503, 6.865, 5.71], [4.252, 7.87, 5.718], [9.483, 8.801, 9.997], [1.541, 6.539, 12.979], [8.763, 10.181, 13.106], [9.069, 6.907, 8.023], [4.816, 9.271, 5.002], [9.9, 6.3, 10.759], [4.958, 7.669, 10.855], [3.056, 6.103, 17.005], [2.5, 8.381, 8.066], [2.096, 2.129, 6.401], [8.59, 2.023, 6.202], [3.734, 8.749, 10.81], [5.71, 4.23, 5.429], [5.738, 3.947, 8.693], [6.424, 8.198, 10.42], [6.635, 9.48, 11.539], [5.697, 3.163, 11.474], [1.88, 3.958, 12.898], [1.685, 7.072, 7.53], [0.053, 6.23, 5.792], [9.991, 10.393, 5.919], [1.025, 9.971, 6.144], [2.66, 5.378, 10.849], [6.66, 10.376, 8.38], [6.28, 5.552, 6.216], [3.852, 8.416, 7.184], [5.303, 1.534, 5.128], [3.381, 3.003, 5.976], [5.571, 2.79, 7.554], [1.128, 8.597, 5.316], [3.462, 1.233, 15.341], [5.718, 0.02, 5.575], [2.946, 6.941, 5.225], [5.097, 2.166, 19.502], [10.286, -0.039, 14.575], [6.802, 8.922, 21.918], [10.295, 3.511, 17.236], [8.734, 1.994, 20.267], [6.799, 3.675, 21.919], [3.997, 5.748, 13.022], [8.552, 3.349, 23.73], [8.552, 8.6, 23.731], [5.05, 4.789, 22.213], [9.764, 1.683, 15.349], [6.887, 0.891, 14.798], [0.6, 4.958, 15.983], [10.3, 8.923, 21.914], [1.558, 0.907, 23.678], [8.55, 10.038, 22.204], [6.776, 6.434, 19.664], [3.318, 1.099, 19.439], [0.887, 1.762, 16.94], [10.304, 0.948, 21.723], [5.052, 0.907, 23.677], [3.298, 3.676, 21.92], [0.924, 1.927, 19.196], [5.542, 2.782, 16.647], [5.052, 10.037, 22.205], [9.581, 5.998, 17.22], [1.549, 3.347, 23.738], [5.295, 7.651, 19.508], [0.844, 4.831, 19.84], [6.801, 6.199, 21.728], [3.3, 7.453, 23.309], [3.956, 4.833, 17.579], [3.3, 2.2, 23.305], [3.645, 3.204, 16.108], [10.301, 2.202, 23.306], [1.796, 10.186, 20.081], [8.364, 9.202, 17.772], [1.546, 8.6, 23.732], [1.551, 4.788, 22.212], [10.329, 0.23, 19.627], [2.683, 5.399, 15.565], [3.303, 0.953, 21.717], [4.778, 10.186, 20.069], [3.612, 8.533, 19.248], [5.046, 3.347, 23.733], [6.932, 1.153, 19.624], [3.399, 9.812, 15.886], [10.304, 3.672, 21.919], [8.544, 0.91, 23.675], [9.588, 0.872, 17.837], [1.557, 6.16, 23.681], [1.549, 10.039, 22.204], [1.499, 6.058, 17.537], [3.305, 6.203, 21.725], [3.299, 8.927, 21.923], [10.3, 6.199, 21.728], [8.552, 6.159, 23.683], [8.384, 10.059, 19.996], [5.598, 3.881, 18.422], [6.799, 0.95, 21.719], [5.052, 8.597, 23.731], [6.802, 7.451, 23.31], [8.336, 7.568, 19.066], [7.45, 2.824, 18.395], [10.301, 7.455, 23.307], [5.394, 4.893, 20.101], [10.342, 8.948, 18.476], [6.799, 2.202, 23.303], [8.553, 4.789, 22.21], [5.051, 6.156, 23.687], [1.884, 7.547, 19.716], [7.97, 3.913, 15.634], [2.384, 8.489, 14.717], [8.559, 5.062, 20.086], [10.58, 6.864, 19.198], [9.67, 6.694, 12.759], [5.17, 9.265, 15.065], [4.029, 3.115, 11.286], [0.313, 8.632, 13.066], [2.655, 1.954, 13.215], [9.909, 5.684, 14.579], [0.828, 0.772, 13.028], [7.298, 7.918, 16.504], [7.77, 5.975, 15.888], [3.44, 10.131, 17.926], [2.843, 2.22, 17.738], [6.041, 1.639, 11.914], [3.576, 7.602, 17.298], [7.734, 1.948, 16.322], [6.769, 5.449, 17.858], [7.088, 9.332, 14.281], [8.818, 9.672, 15.772], [1.591, 3.098, 15.517], [6.984, 0.207, 17.811], [9.788, 3.478, 19.354], [10.192, 10.084, 11.435], [1.251, -0.011, 16.009], [3.762, 0.525, 12.856]]}, "run_times": ["melt and quench of 2 cells with the learned potential PET-MAD, 64 runs (170 atoms): 4,447 to 6,312 s each on 4 vCPUs (AMD EPYC).", "r²SCAN relaxation, 128 runs (170 atoms): 335 to 3,341 s each on 16 vCPUs (AMD EPYC, Intel Xeon).", "HSE06 single point, 4 runs (170 atoms): 583 to 734 s each on 16 vCPUs (AMD EPYC)."]}